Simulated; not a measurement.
{"formula": "Bi2Se3", "space_group": "R-3m", "property": "Bader charges", "method": {"name": "r²SCAN+rVV10, with Bader's analysis of the density", "program": "our DFT code", "known_error": "In our tests on over 100 crystals, our DFT code's and VASP's mean charges of an element differed by 0.01 e in the median, and by about 0.3 e at most, in perchlorates, where our DFT code's match a calculation with all the electrons."}, "notes": ["Sites are numbered by element in the order of the structure's list, and are given only where an element's atoms differ by 0.05 e or more.", "A Bader charge is not an oxidation state: in a salt it's usually smaller, and in an alloy it also counts how the atoms share the space.", "Our own script averages the atoms' charges, and gives any maximum of the density on a bond between two like atoms of a non-metal or metalloid to those atoms.", "The values leave out spin–orbit coupling.", "The remaining notes are on the crystal's structure and ground state.", "Without spin–orbit coupling, the gap in r²SCAN+rVV10 of a compound of Pb, Bi or Po can be far wider than the real one, as it is in PbTe and Bi₂Te₃.", "With spin–orbit coupling a gap in r²SCAN+rVV10 is usually too narrow, so it needn't be nearer the real one than the gap without."], "structure": {"cell": {"a": 4.144, "c": 29.347}, "sites": [["Bi", "6c", 0, 0, 0.3992], ["Se", "3a", 0, 0, 0], ["Se", "6c", 0, 0, 0.2145]], "relaxed_in": "r²SCAN+rVV10", "starting_structure": "a measured one from the Crystallography Open Database"}, "values": {"mean_charges_e": {"Bi": 1.11, "Se": -0.74}, "charges_of_unlike_sites_e": {"Se1": -0.9, "Se2": -0.66}, "mean_basin_volumes_Å3": {"Bi": 24.2, "Se": 32.3}}, "ground_state": {"method": "r²SCAN+rVV10", "program": "our DFT code", "energy_above_hull_meV_per_atom": 0, "magnetic_order": "none"}, "run_times": {"this_property": ["Our DFT code, r²SCAN+rVV10 single point with Bader charges (5 atoms, 338 k-points): 7 s on 4 vCPUs (AMD EPYC)."]}}